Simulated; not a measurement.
{"title": "Selective deposition: binding and first reactions of GaMe₃ [trimethylgallium] on amorphous HfO₂ with 6.7 OH per nm²", "notation": "A star marks what is bound to the surface. Me is methyl.", "series": [{"series": "Selective deposition: GaMe₃ [trimethylgallium] on each surface", "what_changes": "the surface"}, {"series": "Selective deposition: each precursor on amorphous HfO₂ with 6.7 OH per nm²", "what_changes": "the precursor"}], "method": {"slab": "The slab was cut from a glass that the learned potential PET-MAD-S 1.6 quenched from the melt, and that r²SCAN+rVV10 relaxed to zero stress. Its lower part is held, and carries three split water molecules. That potential placed the water, and annealed the slab, and r²SCAN+rVV10 then chose among several forms. For this record DFT relaxed all but the 49 held atoms of the slab's 105 (Hf₂₈H₁₄O₆₃), in a periodic cell of 11.05 by 10.82 Å at 92° (1.19 nm²) that is 32.5 Å high.", "dft": "Plane-wave PAW DFT, with a cutoff of 540 eV (around which the plane waves fade out), the Γ point alone, Gaussian smearing of 0.01 eV and a dipole correction. Each gas is one molecule in a box, at the same cutoff. Structures were converged on r²SCAN+rVV10's own forces, to 0.03 eV/Å unless a doubt says otherwise, by our optimiser, in which a learned potential only chooses the next point. Each energy is then a single point with a search for lower electronic states, magnetic ones included. The values in HSE06-D3(BJ), optB88-vdW, rev-vdW-DF2 and ωB97M-V are such single points on r²SCAN+rVV10's structures, and not those methods' own minima or saddles.", "search_for_poses": "Poses of the whole molecule were proposed by the learned potential PET-MAD-S 1.6.0 and another learned potential, from 240 starts and by brief heating. DFT relaxed 7 of the lowest. The bound state is the lowest that stayed whole, of those and of the reactions' own starts, and a lower one may exist.", "search_for_reactions": "The sorts of reaction were chosen by rule, from the molecule's groups and the face's sites. Each was searched with the potential PET-MAD (PET-MAD-S 1.6, learned from r²SCAN without spin), with D3(BJ) added, from many docked starts at a few sites of each kind and from the lowest poses, by climbing from half-made bonds and by driving them. A second search with a learned potential proposed further paths. DFT followed the likeliest paths of the likeliest sorts, going by their tops and by how firmly their products are held. A product is its own path's, and a lower one may lie at another site. A saddle has a negative curvature in DFT, and was followed down on both sides. No barrier was searched for between the gas, the bound state and a path's own start. A lower path, or another reaction altogether, may exist.", "warnings": "The optimiser's points go through the program's interface for dynamics, which can warn of a trajectory's energy whenever the search jumps to an unrelated structure. A real change of electronic state at a given structure shows against its single point, and is then listed as a doubt.", "states": "All of these are r²SCAN+rVV10's, unless a key names another method. An atom's number is its place in the cell, and a bonded neighbour is any atom within about 1.3 times the sum of the covalent radii, which at a saddle can be a mere contact. Energies count from the surface before the step, with any arriving gas far away. An imaginary wavenumber is from DFT's curvature along a direction that the optimiser's model gave, so its size is a lower limit. A slab's gap and edges are those of the whole thin slab at its k-points, surface states and underside included, so they aren't the material's own. Where a molecule has no bound empty level, its LUMO is a state of its box. The dipole is the whole cell's, and is positive where its positive end is on top. Lists of vibrations hold the other atoms still, and so can give a smaller imaginary one. Positions are those of the molecule and the atoms that hold it, with the vacuum along +z."}, "known_errors": ["This method's transition states missed our check against measurements: r²SCAN+rVV10 put 18 of 19, mostly of small molecules on silicon and metals, lower against the gas than experiments do, and was off by 0.38 eV on average (76% of their mean size, or 3.7 decades in a rate at 250 °C), and rev-vdW-DF2 by 0.30 eV (59%). A second check judged r²SCAN+rVV10's mean errors by pass marks that we fixed beforehand. Its measurements are mostly of small molecules, and its desorptions mostly of weakly bound ones, near 200 K. The 55 free-energy barriers to desorption from metals were 22% off, mostly too high, which passes, but is no better than guessing one value for all (rev-vdW-DF2 was 30% off, mostly too low, and misses). Without Au and Ag r²SCAN+rVV10's error is 32%, which would miss. The 31 on bare oxides and graphite were 18% off, which passes (rev-vdW-DF2 was 29% off, and misses). The 20 prefactors of desorption were 1.5 decades off, mostly too high, which only just passes, but is no better than guessing one value for all. The 16 free-energy barriers to a first reaction on metals were 26% off, mostly too low, which misses (rev-vdW-DF2 was 26% off, mostly too low, and misses). The 14 free-energy barriers to a layer's decomposition on metals were 51% off, mostly too high, which misses, and is no better than guessing one value for all (rev-vdW-DF2 was 50% off, and misses). The worst was four times too high, in a perfect layer that left its fragments no free site, and 3 more layers gave no value. The 10 chances that a precursor reacts at a collision were 4.2 decades off, too high in 8, which misses, and is no better than guessing one value for all (rev-vdW-DF2 was 4.0 decades off, too high in 8, and misses). About half of those references are our estimates from the dose that saturates a face, whereas the calculation is for its best site. The 12 chances that H₂ or CH₄ reacts at a collision with a metal were 1.6 decades off, too high in 12, which passes (rev-vdW-DF2 was 1.0 decades off, too high in 10, and passes). The 43 full layers' densities were 27% off, which misses. On metals the outcome was right for 42 of 43 molecules that react on heating, and 18 of 27 that leave whole, which misses. Another 5 of its slowest cases hadn't ended. No rate was checked for a precursor of Mo, Ru or Hf, on a native oxide, or for any precursor on a layer.", "In r²SCAN+rVV10, 39 bound states moved by 0.02 eV on average (1% of the binding), and by 0.2 eV at most. The tops of 34 fastest reactions moved by 0.11 eV (11% of the barrier): four were lower by 0.1 to 0.5 eV, and three were higher, the worst by 0.8 and 1.2 eV. Once a slower reaction's top fell by 0.5 eV, which made it the fastest. Both searches share their potentials and their rules for sites, so they can miss the same path.", "Outside the rates, energies are electronic ones, extrapolated to no smearing, with no zero-point, thermal or entropy terms and no spin–orbit coupling. They hold for this slab and coverage, and the slab's size wasn't varied for this case.", "The face is one ideal slab, without steps, defects or impurities other than any that its description names, and it carries one such molecule in each cell.", "These are calculated steps on ideal slabs, and no forecast of whether or where a film grows, even where the methods agree. A rule that we built on such steps called 22 of 50 published cases of selective deposition rightly (44%), where always saying “no selectivity” gets 25."], "doubts": ["This is one patch of 1.2 nm² of one glass, whose sites differ from each other and from other patches'."], "binding": {"value": {"quantity": "adsorption energy, which is negative where it binds. With its sign turned it's the barrier to desorption, if none lies in the way of adsorption", "eV": {"r²SCAN+rVV10": -1.16, "HSE06-D3(BJ)": -1.23, "optB88-vdW": -1.04, "rev-vdW-DF2": -0.89, "ωB97M-V": -1.13}, "agreement": "The slab's 5 methods with dispersion agree on the sign, and span 0.34 eV, or 29% of r²SCAN+rVV10's value."}, "relaxed_poses_above_the_lowest_in_r²SCAN+rVV10_eV": "0.00, 0.01, 0.01, 0.02, 0.06, 0.12, 0.34. These are the relaxations' own energies, before any search for a lower magnetic state.", "held_by": "1 bond between its Ga and the face's O", "shortest_distances_Å": {"its Ga to the face's O": 2.06}, "states": {"the surface alone": {"bonded_neighbours_Å": {"O100": "H101 0.97, Hf71 2.00", "H101": "O100 0.97"}, "bader_charges_e": {"O100": -1.28, "H101": 0.59}, "gap_eV": {"r²SCAN+rVV10": 4.29, "HSE06-D3(BJ)": 5.31}, "band_edges_from_the_vacuum_eV": {"r²SCAN+rVV10": {"highest_filled": -5.69, "lowest_empty": -1.4}, "HSE06-D3(BJ)": {"highest_filled": -6.39, "lowest_empty": -1.07}}, "dipole_e_Å": 0.45}, "the free molecule": {"bonded_neighbours_Å": {"Ga106": "C107 1.96, C111 1.96, C115 1.96"}, "bader_charges_e": {"Ga106": 1.31}, "homo_lumo_gap_eV": {"r²SCAN+rVV10": 5.43, "HSE06-D3(BJ)": 6.16}}, "the bound molecule": {"bonded_neighbours_Å": {"O100": "H101 0.98, Hf71 2.05, Ga106 2.06", "H101": "O100 0.98", "Ga106": "C115 1.98, C111 1.99, C107 2.00, O100 2.06"}, "bader_charges_e": {"O100": -1.31, "H101": 0.62, "Ga106": 1.42, "sum over the atoms from the gas": -0.07}, "gap_eV": {"r²SCAN+rVV10": 3.9, "HSE06-D3(BJ)": 4.87}, "dipole_e_Å": 0.04}}, "vibrations": {"method": "r²SCAN+rVV10, harmonic, with imaginary wavenumbers written as negative", "moving_atoms": "C3H10GaO", "zero_point_energy_less_the_reactants_eV": 0.06, "wavenumbers_per_cm": [3355, 3090, 3081, 3079, 3075, 3064, 3061, 3003, 2987, 2984, 1470, 1468, 1465, 1463, 1456, 1452, 1204, 1200, 1193, 1140, 779, 739, 730, 720, 645, 631, 618, 555, 552, 535, 500, 360, 217, 199, 183, 168, 164, 147, 139, 126, 106, 81, 53, 52, 11]}, "positions_Å": "Hf71 7.47 6.65 15.37; O100 6.85 7.31 17.21; H101 6.11 6.78 17.58; Ga106 7.63 8.06 18.96; C107 6.13 9.26 19.51; H108 5.23 9.11 18.90; H109 6.37 10.33 19.50; H110 5.84 9.01 20.53; C111 7.78 6.37 19.99; H112 6.87 6.14 20.55; H113 8.59 6.42 20.72; H114 8.01 5.53 19.32; C115 9.34 8.89 18.39; H116 10.00 8.15 17.92; H117 9.23 9.73 17.70; H118 9.87 9.27 19.26"}, "reactions": [{"sort": "exchange of its Me with the face's O–H", "equation": "O–H* + GaMe₃ → O–GaMe₂* + CH₄", "reacting_bonds": {"where_the_path's_search_began": "at an OH bonded to one Hf, with the proton of a neighbour, an OH bonded to two Hf", "bonds_to_form": ["H95–C111", "Ga106–O103"], "bonds_to_break": ["O94–H95", "Ga106–C111"]}, "outcome": "One saddle was found on the path.", "values": [{"quantity": "barrier, from the bound molecule to the highest saddle", "eV": {"r²SCAN+rVV10": 0.51, "HSE06-D3(BJ)": 0.64, "optB88-vdW": 0.53, "rev-vdW-DF2": 0.45, "ωB97M-V": 0.75}, "agreement": "The slab's 5 methods with dispersion span 0.30 eV, or 59% of r²SCAN+rVV10's value."}, {"quantity": "energy of the highest saddle, from the reactants apart", "eV": {"r²SCAN+rVV10": -0.65, "HSE06-D3(BJ)": -0.59, "optB88-vdW": -0.51, "rev-vdW-DF2": -0.43, "ωB97M-V": -0.38}, "agreement": "The slab's 5 methods with dispersion agree on the sign, and span 0.27 eV, or 42% of r²SCAN+rVV10's value."}, {"quantity": "reaction energy with all the products on the surface, from the reactants apart", "eV": {"r²SCAN+rVV10": -2.41, "HSE06-D3(BJ)": -2.46, "optB88-vdW": -2.31, "rev-vdW-DF2": -2.12, "ωB97M-V": -2.31}, "agreement": "The slab's 5 methods with dispersion agree on the sign, and span 0.34 eV, or 14% of r²SCAN+rVV10's value."}, {"quantity": "reaction energy with the by-product in the gas, from the reactants apart", "eV": {"r²SCAN+rVV10": -2.2, "HSE06-D3(BJ)": -2.19, "optB88-vdW": -2.05, "rev-vdW-DF2": -1.94, "ωB97M-V": -2.09}, "agreement": "The slab's 5 methods with dispersion agree on the sign, and span 0.26 eV, or 12% of r²SCAN+rVV10's value."}, {"quantity": "desorption energy of the by-product, which includes the surface's relaxation afterwards, with no barrier searched for", "eV": {"r²SCAN+rVV10": 0.21, "HSE06-D3(BJ)": 0.27, "optB88-vdW": 0.26, "rev-vdW-DF2": 0.19, "ωB97M-V": 0.22}, "agreement": "The slab's 5 methods with dispersion agree on the sign, and span 0.08 eV, or 38% of r²SCAN+rVV10's value."}], "states": [{"state": "the path's start", "is": "a minimum", "energy_eV": -1.1, "lengths_Å": {"H95–C111": 2.11, "Ga106–O103": 2.04, "O94–H95": 0.97, "Ga106–C111": 2.02}, "bonded_neighbours_Å": {"O94": "H95 0.97, Hf84 2.09, Hf55 2.16", "H95": "O94 0.97", "O103": "H104 0.99, Ga106 2.04, Hf55 2.05", "Ga106": "C115 1.97, C107 1.99, C111 2.02, O103 2.04", "C111": "H113 1.09, H112 1.10, H114 1.10, Ga106 2.02"}, "bader_charges_e": {"O94": -1.32, "H95": 0.62, "O103": -1.31, "Ga106": 1.42, "C111": -0.42, "sum over the atoms from the gas": -0.07}, "gap_eV": {"r²SCAN+rVV10": 3.77, "HSE06-D3(BJ)": 4.72}, "dipole_e_Å": -0.14}, {"state": "the saddle", "is": "a saddle", "energy_eV": -0.65, "lengths_Å": {"H95–C111": 1.38, "Ga106–O103": 1.93, "O94–H95": 1.25, "Ga106–C111": 2.21}, "angles_deg": {"O94–H95–C111": 165, "Ga106–C111–H95": 69, "C111–Ga106–O103": 106}, "imaginary_wavenumber_per_cm": 1040, "bonded_neighbours_Å": {"O94": "H95 1.25, Hf84 2.04, Hf55 2.07", "H95": "O94 1.25, C111 1.38", "O103": "H104 0.99, Ga106 1.93, Hf55 2.11", "Ga106": "O103 1.93, C115 1.96, C107 1.96, C111 2.21", "C111": "H112 1.09, H113 1.10, H114 1.10, H95 1.38, Ga106 2.21"}, "bader_charges_e": {"O94": -1.3, "H95": 0.47, "O103": -1.32, "Ga106": 1.48, "C111": -0.45}, "gap_eV": {"r²SCAN+rVV10": 4.28, "HSE06-D3(BJ)": 5.27}, "dipole_e_Å": 0.32}, {"state": "the path's end", "is": "a minimum", "energy_eV": -2.41, "lengths_Å": {"H95–C111": 1.09, "Ga106–O103": 1.97, "O94–H95": 4.3, "Ga106–C111": 5.17}, "bonded_neighbours_Å": {"O94": "Ga106 1.94, Hf84 2.03, Hf55 2.12", "H95": "C111 1.09", "O103": "H104 0.99, Ga106 1.97, Hf55 2.13", "Ga106": "O94 1.94, O103 1.97, C107 1.95, C115 1.96", "C111": "H113 1.09, H114 1.09, H95 1.09, H112 1.09"}, "bader_charges_e": {"O94": -1.35, "H95": 0.02, "O103": -1.32, "Ga106": 1.55, "C111": -0.02}, "gap_eV": {"r²SCAN+rVV10": 4.28, "HSE06-D3(BJ)": 5.31}, "dipole_e_Å": 0.31, "other_bonds_since_the_reactants": "O94–Ga106 formed"}, {"state": "the surface after the step", "is": "a minimum", "lengths_Å": {"Ga106–O103": 1.97}, "bonded_neighbours_Å": {"O94": "Ga106 1.94, Hf84 2.03, Hf55 2.12", "O103": "H104 0.99, Ga106 1.97, Hf55 2.13", "Ga106": "O94 1.94, O103 1.97, C107 1.95, C115 1.96"}, "bader_charges_e": {"O94": -1.35, "O103": -1.32, "Ga106": 1.55}, "gap_eV": {"r²SCAN+rVV10": 4.28, "HSE06-D3(BJ)": 5.31}, "band_edges_from_the_vacuum_eV": {"r²SCAN+rVV10": {"highest_filled": -5.9, "lowest_empty": -1.62}, "HSE06-D3(BJ)": {"highest_filled": -6.6, "lowest_empty": -1.29}}, "dipole_e_Å": 0.31, "other_bonds_since_the_reactants": "O94–Ga106 formed"}, {"state": "the leaving gas", "is": "a molecule of CH₄", "lengths_Å": {"H95–C111": 1.09}, "bonded_neighbours_Å": {"H95": "C111 1.09", "C111": "H113 1.09, H95 1.09, H112 1.09, H114 1.09"}, "bader_charges_e": {"H95": -0.01, "C111": 0.02}, "homo_lumo_gap_eV": {"r²SCAN+rVV10": 9.74, "HSE06-D3(BJ)": 10.18}}], "vibrations_at_its_top": {"method": "r²SCAN+rVV10, harmonic, with imaginary wavenumbers written as negative", "moving_atoms": "C3H11GaO2", "zero_point_energy_less_the_reactants_eV": -0.02, "wavenumbers_per_cm": [3161, 3110, 3108, 3103, 3100, 3096, 3051, 3019, 3014, 2991, 1569, 1463, 1459, 1458, 1453, 1447, 1404, 1271, 1221, 1219, 1203, 1179, 856, 807, 757, 748, 703, 688, 671, 593, 576, 551, 535, 514, 430, 390, 313, 258, 213, 178, 172, 155, 146, 115, 110, 97, 88, 56, 50, 33, -1039]}, "positions_Å": {"the saddle": "Hf55 4.15 4.81 16.73; Hf84 1.96 6.80 15.41; O94 2.94 6.44 17.16; H95 3.15 7.17 18.16; O103 5.19 5.63 18.38; H104 5.92 6.23 18.08; Ga106 4.22 6.42 19.86; C107 2.82 5.11 20.30; H108 2.63 5.08 21.38; H109 3.11 4.10 19.99; H110 1.88 5.36 19.81; C111 3.24 8.22 19.04; H112 4.06 8.90 18.77; H113 3.01 8.38 20.10; H114 2.34 8.56 18.52; C115 5.58 7.24 21.00; H116 5.14 7.79 21.83; H117 6.24 6.48 21.41; H118 6.19 7.93 20.42", "the surface after the step": "Hf55 4.15 4.74 16.69; Hf84 1.97 6.80 15.42; O94 2.96 6.43 17.16; O103 5.08 5.60 18.40; H104 5.89 6.10 18.14; Ga106 3.68 6.90 18.90; C107 2.53 6.05 20.23; H108 2.90 6.21 21.25; H109 2.48 4.98 20.06; H110 1.52 6.45 20.18; C115 4.50 8.67 18.83; H116 3.95 9.43 19.40; H117 5.52 8.62 19.22; H118 4.52 8.97 17.78"}}, {"sort": "scission of its Ga–Me bond", "equation": "GaMe₃ → GaMe₂* + Me*", "reacting_bonds": {"where_the_path's_search_began": "with the molecule's Ga brought to an OH bonded to two Hf, and its C to a Hf atom bonded to six O, across the bond between those", "bonds_to_form": ["Ga106–O77", "C107–Hf73"], "bonds_to_break": ["Ga106–C107"], "bonds_free_to_break_or_stay": ["O77–Hf73"]}, "outcome": "One saddle was found on the path.", "values": [{"quantity": "barrier, from the bound molecule to the highest saddle", "eV": {"r²SCAN+rVV10": 0.73, "HSE06-D3(BJ)": 0.81, "optB88-vdW": 0.72, "rev-vdW-DF2": 0.77, "ωB97M-V": 0.7}, "agreement": "The slab's 5 methods with dispersion span 0.11 eV, or 15% of r²SCAN+rVV10's value."}, {"quantity": "energy of the highest saddle, from the reactants apart", "eV": {"r²SCAN+rVV10": -0.44, "HSE06-D3(BJ)": -0.43, "optB88-vdW": -0.32, "rev-vdW-DF2": -0.12, "ωB97M-V": -0.42}, "agreement": "The slab's 5 methods with dispersion agree on the sign, and span 0.32 eV, or 73% of r²SCAN+rVV10's value."}, {"quantity": "reaction energy with all the products on the surface, from the reactants apart", "eV": {"r²SCAN+rVV10": -0.9, "HSE06-D3(BJ)": -0.9, "optB88-vdW": -0.73, "rev-vdW-DF2": -0.53, "ωB97M-V": -0.87}, "agreement": "The slab's 5 methods with dispersion agree on the sign, and span 0.37 eV, or 41% of r²SCAN+rVV10's value."}], "states": [{"state": "the saddle", "is": "a saddle", "energy_eV": -0.44, "lengths_Å": {"Ga106–O77": 2.26, "C107–Hf73": 2.45, "Ga106–C107": 2.32, "O77–Hf73": 2.19}, "angles_deg": {"C107–Ga106–O77": 75, "Hf73–O77–Ga106": 90, "Ga106–C107–Hf73": 83, "O77–Hf73–C107": 73}, "imaginary_wavenumber_per_cm": 63, "bonded_neighbours_Å": {"Hf73": "O59 2.03, O76 2.06, O63 2.07, O77 2.19, O66 2.22, O67 2.27, C107 2.45", "O77": "H105 0.97, Hf73 2.19, Hf74 2.30, Ga106 2.26", "Ga106": "C111 1.96, C115 1.98, C107 2.32, O100 2.16, O77 2.26", "C107": "H110 1.09, H108 1.10, H109 1.11, Ga106 2.32, Hf73 2.45"}, "bader_charges_e": {"Hf73": 2.67, "O77": -1.31, "Ga106": 1.49, "C107": -0.54, "sum over the atoms from the gas": 0.02}, "gap_eV": {"r²SCAN+rVV10": 4.05, "HSE06-D3(BJ)": 4.91}, "dipole_e_Å": 0.37, "other_bonds_since_the_reactants": "O100–Ga106 formed"}, {"state": "the path's end", "is": "a minimum", "energy_eV": -0.9, "lengths_Å": {"Ga106–O77": 2.03, "C107–Hf73": 2.33, "Ga106–C107": 3.52, "O77–Hf73": 2.22}, "bonded_neighbours_Å": {"Hf73": "O63 2.05, O76 2.05, O59 2.09, O77 2.22, O66 2.27, O67 2.37, C107 2.33", "O77": "H105 0.97, Ga106 2.03, Hf73 2.22, Hf74 2.47", "Ga106": "C115 1.95, C111 1.95, O100 1.95, O77 2.03", "C107": "H110 1.10, H109 1.10, H108 1.10, Hf73 2.33"}, "bader_charges_e": {"Hf73": 2.64, "O77": -1.31, "Ga106": 1.53, "C107": -0.47, "sum over the atoms from the gas": 0.06}, "gap_eV": {"r²SCAN+rVV10": 3.87, "HSE06-D3(BJ)": 4.75}, "dipole_e_Å": 0.41, "other_bonds_since_the_reactants": "O100–Ga106 formed"}]}], "rates": {"about": "Rates are by transition-state theory, from each named method's energies on r²SCAN+rVV10's structures, with a value for each temperature. The spread is the range of the methods' logarithms. rev-vdW-DF2 and optB88-vdW are close kin, so their agreement shows little. Gases are ideal, with their translation, rigid rotation, symmetry number and spin. Calculated vibrations are r²SCAN+rVV10's harmonic ones, of the whole molecule and of the surface's light atoms that it engages. A small imaginary one counts as real, and any under 50 cm⁻¹ is raised to that. Estimated vibrations come from a rule of ours, which turns a gas's rigid motions into soft vibrations and is fitted to calculated ones, so their prefactors are only typical ones. On 919 calculated states, most of them outside that fit, it misses the free energy's thermal part by 12% on average (about 13-fold in a rate at 280 °C), and by far more with bulky ligands, so it's shifted to match a like calculated state where there is one. Every site is taken to cover 0.2 nm², to match the calculated one, to ignore its neighbours and to trap each molecule that strikes it while it's empty. Desorption follows from that by detailed balance. “At once” marks a constant over kT/h, about 10¹³ s⁻¹, where this theory fails and no spread is given. A reaction's rate is how fast an unreacted site is converted for good, if that were its only reaction. A product can fall back until its by-product leaves, or until a further step uses it up, which is assumed to take a second. Only the time that a site spends unreacted is counted, so a rate can exceed that step's. The rate includes the wait for a molecule, so it can't exceed the collisions, and methods that all reach that limit may still differ on the barrier. Tunnelling, other conformers and a weakly bound molecule's free gliding are left out, so the spread isn't the whole error. These are single steps on an ideal face, and not rates of growth.", "celsius": [150, 250, 350, 450], "gas_pressure_Pa": 10, "log10_collisions_with_a_site_per_second": [4.4, 4.3, 4.3, 4.3], "the_whole_molecule": {"vibrations": "calculated", "entropy_of_adsorption_J_per_mol_K_at_250_C_and_1_bar": -190, "desorption": {"log10_prefactor_per_second_at_250_C": 18.1, "arrhenius_activation_energy_eV_at_250_C": {"r²SCAN+rVV10": 1.06, "rev-vdW-DF2": 0.78, "optB88-vdW": 0.94, "HSE06-D3(BJ)": 1.13, "ωB97M-V": 1.03}, "log10_rate_constant_per_second": {"r²SCAN+rVV10": [5.4, 7.8, 9.4, 10.6], "rev-vdW-DF2": [8.7, 10.5, 11.7, 12.5], "optB88-vdW": [6.8, 9.0, 10.4, 11.4], "HSE06-D3(BJ)": [4.5, 7.1, 8.9, 10.1], "ωB97M-V": [5.8, 8.2, 9.7, 10.9], "spread": [4.2, 3.4, 2.8, 2.4]}}, "log10_share_of_sites_taken_if_it_did_not_react": {"r²SCAN+rVV10": [-1.0, -3.5, -5.1, -6.3], "rev-vdW-DF2": [-4.3, -6.2, -7.4, -8.3], "optB88-vdW": [-2.4, -4.7, -6.1, -7.2], "HSE06-D3(BJ)": [-0.4, -2.8, -4.6, -5.9], "ωB97M-V": [-1.5, -3.8, -5.5, -6.6], "spread": [3.9, 3.4, 2.8, 2.4]}}, "reactions": [{"equation": "O–H* + GaMe₃ → O–GaMe₂* + CH₄", "vibrations": "calculated", "over_its_transition_state_from_the_bound_molecule": {"log10_prefactor_per_second_at_250_C": 12.1, "arrhenius_activation_energy_eV_at_250_C": {"r²SCAN+rVV10": 0.42, "rev-vdW-DF2": 0.36, "optB88-vdW": 0.43, "HSE06-D3(BJ)": 0.54, "ωB97M-V": 0.65}, "log10_rate_constant_per_second": {"r²SCAN+rVV10": [7.2, 8.1, 8.8, 9.2], "rev-vdW-DF2": [7.9, 8.7, 9.3, 9.6], "optB88-vdW": [7.0, 8.0, 8.6, 9.1], "HSE06-D3(BJ)": [5.7, 6.9, 7.8, 8.4], "ωB97M-V": [4.4, 5.9, 6.9, 7.6], "spread": [3.5, 2.8, 2.4, 2.0]}}, "log10_reverse_rate_constant_per_second": {"r²SCAN+rVV10": [-8.8, -5.1, -2.5, -0.7], "rev-vdW-DF2": [-8.0, -4.4, -2.0, -0.2], "optB88-vdW": [-9.2, -5.4, -2.8, -1.0], "HSE06-D3(BJ)": [-10.0, -6.0, -3.4, -1.4], "ωB97M-V": [-10.8, -6.7, -3.9, -1.9], "spread": [2.8, 2.3, 1.9, 1.7]}, "desorption_of_its_by_product": {"log10_prefactor_per_second_at_250_C": 12.6, "arrhenius_activation_energy_eV_at_250_C": {"r²SCAN+rVV10": 0.11, "rev-vdW-DF2": 0.08, "optB88-vdW": 0.15, "HSE06-D3(BJ)": 0.16, "ωB97M-V": 0.12}, "log10_rate_constant_per_second": {"r²SCAN+rVV10": [11.3, 11.6, 11.7, 11.8], "rev-vdW-DF2": [11.7, 11.9, 12.0, 12.0], "optB88-vdW": [10.8, 11.2, 11.4, 11.5], "HSE06-D3(BJ)": [10.7, 11.1, 11.3, 11.5], "ωB97M-V": [11.2, 11.5, 11.7, 11.8], "spread": [1.0, 0.8, 0.7, 0.5]}}, "log10_chance_that_a_colliding_molecule_reacts_before_it_leaves": {"r²SCAN+rVV10": [0.0, -0.2, -0.8, -1.4], "rev-vdW-DF2": [-0.9, -1.8, -2.4, -2.9], "optB88-vdW": [-0.2, -1.0, -1.8, -2.3], "HSE06-D3(BJ)": [0.0, -0.4, -1.1, -1.8], "ωB97M-V": [-1.4, -2.3, -2.9, -3.3], "spread": [1.4, 2.1, 2.1, 1.9]}, "log10_rate_per_site_per_second_if_it_were_the_only_reaction": {"r²SCAN+rVV10": [4.4, 4.2, 3.5, 2.9], "rev-vdW-DF2": [3.5, 2.5, 1.8, 1.4], "optB88-vdW": [4.2, 3.3, 2.5, 1.9], "HSE06-D3(BJ)": [4.3, 3.9, 3.1, 2.5], "ωB97M-V": [2.9, 2.0, 1.4, 1.0], "spread": [1.5, 2.2, 2.1, 1.9]}}, {"equation": "GaMe₃ → GaMe₂* + Me*", "note": "By r²SCAN+rVV10 at 150 °C its product mostly falls back, so its rate rests on the assumed further step, and would be higher if that is quicker.", "vibrations": "calculated and estimated", "over_its_transition_state_from_the_bound_molecule": {"log10_prefactor_per_second_at_250_C": 12.1, "log10_rate_constant_per_second": {"r²SCAN+rVV10": [4.0, 5.5, 6.6, 7.4], "rev-vdW-DF2": [3.5, 5.2, 6.3, 7.1], "optB88-vdW": [4.0, 5.6, 6.6, 7.4], "HSE06-D3(BJ)": [3.1, 4.8, 6.0, 6.8], "ωB97M-V": [4.3, 5.8, 6.8, 7.5], "spread": [1.2, 1.0, 0.8, 0.7]}}, "log10_rate_per_site_per_second_if_it_were_the_only_reaction": {"r²SCAN+rVV10": [-4.2, -6.2, -7.6, -8.6], "rev-vdW-DF2": [-8.5, -9.7, -10.6, -11.2], "optB88-vdW": [-6.1, -7.8, -8.9, -9.8], "HSE06-D3(BJ)": [-4.3, -6.1, -7.5, -8.6], "ωB97M-V": [-4.5, -6.5, -7.8, -8.8], "spread": [4.3, 3.6, 3.1, 2.6]}}]}, "run_times": ["placing of the adsorbate's starts, by geometry alone: 3 s on 4 vCPUs (Intel Xeon).", "relaxations with a learned potential, and not DFT, 2 runs (118 atoms): 2 to 46 s each on one shared H100.", "anneals by molecular dynamics, and relaxations with a learned potential, and not DFT, 3 runs (113 to 118 atoms): 41 to 70 s each on one shared H100.", "search for poses with the learned potential PET-MAD-S 1.6.0 and D3 (118 atoms): 1,808 s on 16 vCPUs (AMD EPYC).", "r²SCAN+rVV10 relaxation, with the learned potential PET-MAD choosing the steps, 13 runs (105 to 118 atoms): 46 to 602 s each on 16 vCPUs (AMD EPYC, Intel Xeon).", "r²SCAN+rVV10 single point, with a search for lower electronic states, 13 runs (105 to 118 atoms): 84 to 657 s each on 16 vCPUs (AMD EPYC, Intel Xeon).", "r²SCAN+rVV10 relaxation of a molecule in the DFT code, with the learned potential PET-MAD choosing the steps, 2 runs (5 to 13 atoms): 41 to 59 s each on 8 vCPUs (AMD EPYC, Intel Xeon).", "r²SCAN+rVV10 single point of a molecule in the DFT code, with a search for lower electronic states, 2 runs (5 to 13 atoms): 24 to 31 s each on 8 vCPUs (AMD EPYC).", "search for the step's paths with the learned potential PET-MAD and D3(BJ), 2 runs (118 atoms): 3,720 to 4,337 s each on 16 vCPUs (AMD EPYC, Intel Xeon).", "first guesses at the step's saddles with the learned potential PET-MAD and D3(BJ), 2 runs (118 atoms): 368 to 637 s each on 16 vCPUs (AMD EPYC, Intel Xeon).", "searches for saddles and their ends with a learned potential, and not DFT, 6 runs (118 atoms): 15 to 166 s each on one shared H100.", "turning groups about their bonds, with no energies, 2 runs: 3 s each on 4 vCPUs (AMD EPYC).", "checks of the proposed structures with the learned potential PET-MAD and D3(BJ), 2 runs (118 atoms): 308 to 379 s each on 8 vCPUs (AMD EPYC).", "r²SCAN+rVV10 search for saddles and their ends in the DFT code, with the learned potential PET-MAD choosing the steps, 2 runs (118 atoms): 1,823 to 2,474 s each on 32 vCPUs (Intel Xeon).", "rev-vdW-DF2 single point of a molecule in the DFT code, with a search for lower electronic states, 2 runs (5 to 13 atoms): 12 to 21 s each on 8 vCPUs (AMD EPYC).", "optB88-vdW single point of a molecule in the DFT code, with a search for lower electronic states, 2 runs (5 to 13 atoms): 27 to 42 s each on 8 vCPUs (AMD EPYC, Intel Xeon).", "HSE06-D3(BJ) single point of a molecule in the DFT code, with a search for lower electronic states, 2 runs (5 to 13 atoms): 12 to 28 s each on 8 vCPUs (AMD EPYC).", "ωB97M-V single point of a molecule in the DFT code, with a search for lower electronic states, 2 runs (5 to 13 atoms): 65 to 117 s each on 8 vCPUs (AMD EPYC, Intel Xeon).", "rev-vdW-DF2 single point, with a search for lower electronic states, 2 runs (105 to 118 atoms): 45 to 93 s each on 16 vCPUs (AMD EPYC).", "optB88-vdW single point, with a search for lower electronic states, 2 runs (105 to 118 atoms): 49 to 53 s each on 16 vCPUs (AMD EPYC).", "HSE06-D3(BJ) single point, with a search for lower electronic states (105 atoms): 22 s on one H200.", "ωB97M-V single point, with a search for lower electronic states (105 atoms): 43 s on one H200.", "rev-vdW-DF2 single points on 4 structures in the DFT code, with a search for lower electronic states (118 atoms): 609 s on 16 vCPUs (Intel Xeon).", "optB88-vdW single points on 4 structures in the DFT code, with a search for lower electronic states (118 atoms): 218 s on 16 vCPUs (AMD EPYC).", "HSE06-D3(BJ) single points on 4 structures in the DFT code, with a search for lower electronic states (118 atoms): 2,598 s on 16 vCPUs (Intel Xeon).", "ωB97M-V single points on 4 structures in the DFT code, with a search for lower electronic states (118 atoms): 11,263 s on 16 vCPUs (Intel Xeon).", "rev-vdW-DF2 single points on 3 structures in the DFT code, with a search for lower electronic states (118 atoms): 161 s on 16 vCPUs (AMD EPYC).", "optB88-vdW single points on 3 structures in the DFT code, with a search for lower electronic states (118 atoms): 191 s on 16 vCPUs (AMD EPYC).", "HSE06-D3(BJ) single points on 3 structures in the DFT code, with a search for lower electronic states (118 atoms): 1,276 s on 16 vCPUs (AMD EPYC).", "ωB97M-V single points on 3 structures in the DFT code, with a search for lower electronic states (118 atoms): 5,130 s on 16 vCPUs (AMD EPYC).", "r²SCAN+rVV10 force constants by finite differences in the DFT code, 9 runs (105 to 118 atoms): 181 to 2,715 s each on 16 vCPUs (AMD EPYC, Intel Xeon).", "r²SCAN+rVV10 force constants by finite differences in the DFT code, 2 runs (5 to 13 atoms): 141 to 1,947 s each on 8 vCPUs (AMD EPYC, Intel Xeon).", "HSE06-D3(BJ) single point, with a search for lower electronic states (118 atoms): 1,497 s on 16 vCPUs (Intel Xeon).", "ωB97M-V single point, with a search for lower electronic states (118 atoms): 2,421 s on 16 vCPUs (Intel Xeon)."]}